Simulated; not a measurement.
{"formula": "Hg4CdS5", "space_group": "P3m1", "property": "infrared spectrum", "method": {"name": "r²SCAN+rVV10, from the harmonic vibrations at Γ and the Born charges, with the response to a field in r²SCAN", "program": "dft", "known_error": "In our tests of r²SCAN on 200 measured infrared and Raman lines of 41 crystals, half of the frequencies were within 1.6% and nine in ten within 7%, soft ones worst, but no intensity was compared with a measurement."}, "notes": ["By symmetry, the optical modes are 19A1 + 19E, seen in both Raman and infrared spectra.", "Only a few kinds of bond are examined in naming a mode's motion, so it may also stretch others.", "The lines are at their harmonic, transverse frequencies. Stability away from Γ wasn't calculated. Intensities are areas, averaged over directions and for a mole of the formula as it's written. A relative one has the largest as 100. Brackets give the direction of the field that is absorbed. Only the main shares of the kinetic energy are given."], "caution": "Some of these results are doubtful; see the notes after them.", "values": {"infrared_active_lines": 38, "strongest_line_cm-1": null}, "structure": {"cell": {"a": 4.165, "c": 33.946}, "sites": [["Hg", "1a", 0, 0, 0], ["Hg", "1a", 0, 0, 0.1988], ["Hg", "1a", 0, 0, 0.3979], ["Hg", "1a", 0, 0, 0.5987], ["Hg", "1a", 0, 0, 0.7994], ["Hg", "1b", "1/3", "2/3", 0.4984], ["Hg", "1b", "1/3", "2/3", 0.6991], ["Hg", "1b", "1/3", "2/3", 0.8998], ["Cd", "1b", "1/3", "2/3", 0.1], ["Cd", "1b", "1/3", "2/3", 0.2989], ["S", "1a", 0, 0, 0.1235], ["S", "1a", 0, 0, 0.3225], ["S", "1a", 0, 0, 0.5233], ["S", "1a", 0, 0, 0.724], ["S", "1a", 0, 0, 0.9247], ["S", "1b", "1/3", "2/3", 0.025], ["S", "1b", "1/3", "2/3", 0.224], ["S", "1b", "1/3", "2/3", 0.423], ["S", "1b", "1/3", "2/3", 0.6237], ["S", "1b", "1/3", "2/3", 0.8244]], "relaxed_in": "r²SCAN+rVV10", "starting_structure": "a calculated one from the Alexandria database"}, "ground_state": {"method": "r²SCAN+rVV10", "program": "dft", "energy_above_hull_meV_per_atom": 36, "magnetic_order": "none"}, "notes_on_the_results": {"notes": ["In r²SCAN+rVV10 the gap is only 0.07 eV, under our limit of 0.1 eV, below which the response to a field may not be converged. So the spectrum's numbers are only as calculated, and none but the number of lines counts as a value.", "The Born charges, as means over directions and each element's atoms, are 2.77 for Hg, 2.37 for Cd and −2.69 for S.", "The lowest frequency is too near zero to tell whether the crystal would distort, since for such a vibration a real one under 20 cm⁻¹ can't be told from an imaginary one.", "Spin–orbit coupling closes the gap in r²SCAN+rVV10, so these values, which leave it out, may be far off.", "The remaining notes are on the crystal's structure and ground state.", "In r²SCAN+rVV10, a gap as narrow as this crystal's is often half the real one, or less."]}, "run_times": {"this_property": ["r²SCAN+rVV10 finite-difference Γ-point phonons with their ground state (20 atoms, 144 k-points): 14 min on 16 vCPUs (AMD EPYC).", "r²SCAN DFPT permittivity and Born charges with their ground state (20 atoms, 144 k-points, 441-point k-mesh for the density and further k-points of its own for the field's response): 4.5 min on 16 vCPUs (AMD EPYC).", "Together these used 4.9 vCPU-hours."]}}